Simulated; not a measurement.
{"formula": "ScTaSn", "space_group": "P4/nmm", "property": "optical response and colour of a metal", "method": {"name": "r²SCAN", "program": "dft", "known_error": "In our tests on 21 metals, its reflectance near 633 nm missed the measured one by 4 percentage points in the median, but by 19 to 28 in copper, TiN and AuAl₂, and in an earlier test by 38 in VN."}, "notes": ["The spectrum is that of independent particles, without local fields or spin–orbit coupling. The free electrons' damping isn't calculated, but taken as 0.1 eV. The transitions between bands are smeared by 0.1 eV, and their lifetimes, which would smooth peaks and dips, are left out.", "A reflectance is a flat surface's at normal incidence, and the colour is that of its mirror reflection in daylight. They and ε are means over polarisations. The film is free-standing and has that mean ε, and the sunlight is AM1.5G. The sphere is far smaller than the wavelength, and a value for a range is a mean over photon energy. The dip is the lowest clear local minimum from 390 to 750 nm, and its place is only rough.", "These are the figures of the magnetic order that is given, and can change much with that order. The plasma energy and colour can be far off if the moments are false.", "The lowest plasmon is taken as the first energy at which ε₁ rises through zero with an ε₂ under 2, or under 5 if that zero is sharp. The strongest peak of energy loss can lie far higher. Over 8 eV ε₁ often grazes zero, so the plasmon can be many eV wide, and another zero could have counted. Its energy hasn't been tested against measurement."], "caution": "The crystal's structure or ground state is in some doubt; see the notes after the results.", "values": {"unscreened_plasma_energy_of_free_electrons_eV": 3.24, "least_unscreened_plasma_energy_over_polarisations_eV": 2.25, "polarisation_of_plasmon_and_onset": "across c", "lowest_plasmon_eV": 16.39, "interband_onset_eV": null, "reflectance_percent": {"450 nm": 51, "550 nm": 49, "633 nm": 56, "650 nm": 56}, "permittivity_at_633_nm": {"ε1": 1.5, "ε2": 23}, "dip_in_reflectance": {"wavelength_nm": 550, "reflectance_percent": 49}, "interband_ε2": {"0.5 eV": 29, "0.75 eV": 23, "1 eV": 21, "1.25 eV": 20, "1.5 eV": 26, "2 eV": 22, "3 eV": 13, "5 eV": 9.0}, "colour_CIELAB": {"L*": 77, "a*": 3, "b*": 0, "C*": 3}, "sunlight_absorbed_by_an_opaque_piece_percent": 47, "daylight_through_a_10_nm_film_percent": 23, "width_of_hyperbolic_range_eV": 0.0, "absorption_of_a_small_sphere_in_water_um2_per_um3": {"400 to 700 nm": 15, "700 to 1350 nm": 4.3}, "mean_interband_ε2_from_800_to_2500_nm": 23}, "structure": {"origin_choice": 2, "cell": {"a": 4.094, "c": 7.704}, "sites": [["Sc", "2c", 0.25, 0.25, 0.3384], ["Ta", "2a", 0.75, 0.25, 0], ["Sn", "2c", 0.25, 0.25, 0.7281]], "relaxed_in": "r²SCAN", "starting_structure": "a calculated one from the Alexandria database"}, "ground_state": {"method": "r²SCAN", "program": "dft", "energy_above_hull_meV_per_atom": 55, "magnetic_order": "ferromagnetic", "kind_of_order_is_decided_in_this_method": false}, "notes_on_the_results": {"notes": ["The free electrons' plasma energy is 3.24 eV (3.6 across c and 2.2 along c). The plasmon is given for light polarised across c, where the crystal conducts best. That polarisation's ε₁ first rises through zero at 0.87 eV, but with an ε₂ of 28 that is too damped to count as a plasmon. The lowest zero that is sharp, or has little loss, is the plasmon at 16.39 eV.", "Up to 8 eV, the mean ε₂ of the transitions between bands has local peaks of 28 at 1.6 eV, 11 at 4.9 eV and 10 at 6.8 eV. For light polarised across c, the ε₂ of the transitions between bands is already over 1 at 0.3 eV, the lowest energy that is looked at, so no onset is given. A clear window, in which it stays under 1 just above the plasmon, is looked for only where the plasmon lies under 5 eV.", "At 633 nm, by axis, ε is 3.9 + 24i across c and −3.3 + 21i along c. Depending on the polarisation, it reflects 54% across c and 58% along c, a contrast of 3 points by the unrounded values.", "Between 0.5 and 5 eV, a small sphere of it in water absorbs with its most prominent peak at 4.28 eV, where its cross-section for each volume is 48 μm² per μm³ and ε is −1.5 + 8.5i for the polarisation that absorbs most. The sphere's plasmon needs ε₁ near −3.5 and a small ε₂.", "From 4.88 eV to 6.73 eV, ε₁ is negative for one polarisation and positive for another, and that is the widest of several such stretches. But to count as hyperbolic it has to be larger in size than ε₂ in both, and no such range is 0.05 eV wide. Within that stretch it comes nearest at 6.58 eV, where ε is −1.7 + 8.7i across c and 2.6 + 13i along c.", "The remaining notes are on the crystal's structure and ground state.", "The magnetic order is undecided, since the lowest states are too close to rank with confidence. DFT often gives a metal weak moments that the real one lacks, so this one's may not be real."]}, "run_times": {"this_property": ["r²SCAN single point with independent-particle optics (6 atoms, 648 k-points, 324-point k-mesh for the optics, 98 bands, k·p interpolation between the k-points, spin-polarised): 1.9 min on 4 vCPUs (Intel Xeon)."]}}